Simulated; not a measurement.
{"formula": "NiAuS2", "space_group": "R-3m", "property": "orbital make-up of the electronic states", "method": {"name": "r²SCAN, with Löwdin's projections of the states", "program": "our DFT code", "known_error": "In our tests on 61 crystals, our DFT code and VASP agreed within 0.05 eV on a centre and 1 point on a share nine times in ten, but another choice of orbitals often changes a share by 10 to 60% of itself, and typically moves a centre by 0.1 eV, or by 0.3 for an early metal's d and 0.7 for a metal's p."}, "notes": ["Our DFT code projects the states on free atoms' orbitals, made orthogonal by Löwdin's method, and our own script averages over energy, so counts and shares are approximate.", "A shell's centre is the mean energy of the middle 80% of its filled states, over all its element's atoms, and its marks are the means around their 10% and 90% points. Its count includes its share of the bonds, so a formally empty shell has one too.", "Energies are from the Fermi level, and states are counted down to −12 eV, or −17 for S 3p. A shell may have gaps between its marks, so its centre is a mean and needn't be a level. Weight in a distant band can pull a mark far out, and the centre too.", "Densities of states are of both spins, and are converged to about 5%, except beside narrow peaks and in dips. Those at the Fermi level are averaged over about 0.1 eV, so beside a steep edge they take in its tail.", "The rest of the states lies in shells that aren't named, such as most elements' outer s, or in no orbital, as between the atoms. Most metals' empty p shells aren't projected on, so their neighbours' counts and shares take in part of that weight.", "These states are calculated without spin–orbit coupling, which would split Au 5d.", "The remaining notes are on the crystal's structure and ground state.", "Without a U, r²SCAN can turn an insulating sulfide or selenide with moments into a metal, as r²SCAN did GaV₄S₈ in our tests, though most such metals had no gap in HSE06 either.", "r²SCAN can give a metal moments that are too large, or that the real one lacks, and can choose the wrong order."], "caution": "The crystal's structure or ground state is in some doubt; see the notes after the results.", "values": {"filled_shells": {"Ni 3d": {"electrons_per_atom": 8.5, "centre_eV": -2.83, "lower_mark_eV": -5.0, "upper_mark_eV": -1.4}, "Au 5d": {"electrons_per_atom": 9.5, "centre_eV": -3.57, "lower_mark_eV": -5.4, "upper_mark_eV": -2.1}, "S 3p": {"electrons_per_atom": 4.6, "centre_eV": -4.1, "lower_mark_eV": -6.8, "upper_mark_eV": -1.1}}, "states_at_the_fermi_level_per_eV_per_atom": 0.38, "mean_states_per_eV_per_atom_in_ranges_from_the_fermi_level": {"−1.5 to 0 eV": 0.51, "−0.3 to 0 eV": 0.45, "0 to 0.3 eV": 0.25, "0 to 1.5 eV": 0.4}, "shares_at_the_fermi_level_percent": {"S 3p": 51, "Ni 3d": 30, "Au 5d": 7, "the rest": 12}, "states_at_the_fermi_level_per_eV_per_atom_of_its_element": {"Ni 3d": 0.45, "Au 5d": 0.12, "S 3p": 0.39}}, "structure": {"cell": {"a": 3.41, "c": 20.977}, "sites": [["Ni", "3a", 0, 0, 0], ["Au", "3b", 0, 0, 0.5], ["S", "6c", 0, 0, 0.3904]], "relaxed_in": "r²SCAN", "starting_structure": "a calculated one from the Alexandria database"}, "ground_state": {"method": "r²SCAN", "program": "our DFT code", "energy_above_hull_meV_per_atom": 0, "magnetic_order": "antiferromagnetic"}, "notes_on_the_results": {"notes": ["Within 1.5 eV of the Fermi level the density of states, per eV and atom and averaged over about 0.1 eV, is highest (0.93) at −1.25 eV. Within 1.5 eV of the Fermi level it is lowest (0.21) at +0.35 eV.", "The remaining notes are on the crystal's structure and ground state.", "The Ni ions lie on a symmetry axis and, by a rough count from the net moment, may have their d level partly filled, and no run started from a Jahn–Teller distortion that alternates from ion to ion. So r²SCAN could have missed a gap that needs such a distortion, or an order of the orbitals or charges."]}, "run_times": {"this_property": ["Our DFT code, r²SCAN single point with density of states (8 atoms, 12×12×12 k-mesh, 22×22×22 k-mesh for the density of states, spin-polarised): 1.7 min on 16 vCPUs (AMD EPYC)."]}}